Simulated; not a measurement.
{"formula": "Ca5Ga2Sb6", "space_group": "Pbam", "property": "point defect", "of": {"defect": "Ga vacancy"}, "method": {"name": "HSE06 supercell at one k-point, with the atoms held where r²SCAN+rVV10 left them after a search in PBEsol, and corrected for its size", "program": "VASP 6.6.1, with our DFT code for the band gap and the permittivities, and pydefect 0.10.1 for the correction"}, "notes": ["A shallow level's depth isn't the hybrid's own, since the model takes its mass and permittivity from the study in r²SCAN.", "The remaining notes are on the crystal's structure and ground state.", "The ground state's band edges weren't searched for again with spin–orbit coupling, so its gap with that may be too wide. The ground state's two gaps alone don't show whether spin–orbit coupling has inverted the bands."], "caution": "Some of these results are doubtful; see the notes after them.", "values": {"host_band_gap_eV": 0.37, "stable_charges": [1, 0], "transition_levels": [{"charges": "+1/0", "above_valence_band_eV": 0.36, "below_conduction_band_eV": 0.01, "kind": "shallow donor"}]}, "structure": {"cell": {"a": 12.056, "b": 13.959, "c": 4.439}, "sites": [["Ca", "2a", 0, 0, 0], ["Ca", "4g", 0.0914, 0.2475, 0], ["Ca", "4g", 0.1726, 0.516, 0], ["Ga", "4h", 0.1704, 0.7113, 0.5], ["Sb", "4g", 0.1624, 0.8219, 0], ["Sb", "4h", 0.0242, 0.4002, 0.5], ["Sb", "4h", 0.1553, 0.0922, 0.5]], "relaxed_in": "r²SCAN+rVV10", "starting_structure": "a calculated one from the Materials Project"}, "ground_state": {"method": "r²SCAN+rVV10", "program": "our DFT code", "energy_above_hull_meV_per_atom": 0, "magnetic_order": "none"}, "notes_on_the_results": {"notes": ["Charges from +3 to −1 were calculated, in a supercell of 78 atoms whose images lie 12.1 Å apart. There, at one mean-value k-point, away from Γ, VASP relaxed 16 defect structures with PBEsol, and then, with r²SCAN+rVV10, the best at each charge that the defect held. A relaxation stops, often at its first step in the second functional, once it is predicted to gain under 4 meV more in the first or 8 meV in the second, and that gain is counted. One that runs out of steps may have up to 50 meV left. The size correction (after Kumagai and Oba) uses a static permittivity of 17 to 21 by axis, from our DFT code's perturbation theory with r²SCAN. That functional gives this crystal a direct gap of only 0.14 eV, so the permittivity is a rough one, from a coarse k-mesh that avoids the points of high symmetry.", "VASP then ran HSE06 on four of the defect's structures and on the perfect cell, with the atoms held. Those are the states that were stable in r²SCAN or might become so, and the hybrid hasn't tested any other charge. The valence-band top is the perfect cell's highest level, moved by r²SCAN's step from its k-point to the true top, and the gap of 0.4 eV is HSE06's by our DFT code. These values leave out spin–orbit coupling, which narrows the ground state's gap by 0.04 eV.", "As the Fermi level rises through the gap, the defect's charge goes from +1 to 0. (+1/0) is shallow: no deeper state of its electron was found, and a hydrogen-like model with a calculated band mass of 0.3 free-electron masses binds it by roughly 0.012 eV. No negative state was found to be stable in the gap (though the crossing (+1/−1) lies only 0.12 eV inside the conduction band).", "Counting from the valence-band top, the study from r²SCAN+rVV10's energies, in the same gap, has (+1/0) shallow, about 0.012 eV from the conduction-band bottom by a hydrogen-like model.", "At a charge of +1, one Sb atom nearby moves 2.5 Å, into the empty site, and then has 3 Sb at 2.89 to 2.92 Å.", "These further numbers aren't settled. Another state at a charge of 0 isn't counted, since a carrier has a wide orbital, which in so small a cell gains too much by exchange with itself. If it is counted, then by HSE06's own states, at +1, 0 and −1, (+1/0) lies 0.18 eV inside the conduction band. The energy of so spread an electron depends on the cell. At its one k-point, the perfect crystal's lowest empty level lies 0.46 eV above the conduction-band bottom, and the electron gains up to 0.06 eV by exchange with itself.", "At a charge of +1 it has in effect become Sb on Ga's site beside a vacancy of Sb. No barrier to that change was calculated, so a plain vacancy may persist, with other levels. Only the nearest neighbours are listed, so longer bonds may be left out.", "The remaining notes are on the crystal's structure and ground state.", "In r²SCAN+rVV10, a gap as narrow as this crystal's is often half the real one, or less."], "on_the_method": {"known_error": "This sort of defect wasn't checked systematically, but donors' levels deeper than 0.1 eV were 0.3 eV from measured ones on average, and anion vacancies' 0.5 eV."}}, "run_times": {"this_property": ["Our DFT code, r²SCAN single point (26 atoms, 12 k-points): 32 s on 4 vCPUs (AMD EPYC).", "Our DFT code, r²SCAN single point (26 atoms, 81 k-points): 24 s on 16 vCPUs (AMD EPYC).", "Our DFT code, r²SCAN single point with band energies, 4 runs (26 atoms, 40 k-points): from 21 s (bands at 7 k-points) to 43 s (bands at 71 k-points) on 16 vCPUs (AMD EPYC), summing to 1.8 min.", "Our DFT code, HSE06 single point with band energies, 3 runs (26 atoms, 12 k-points): from 6.2 min (bands at 3 k-points) to 8.9 min (bands at 6 k-points) on 32 vCPUs (AMD EPYC), summing to 22 min.", "Our DFT code, r²SCAN single point with band energies (26 atoms, 32 k-points, bands at 4 k-points): 18 s on 16 vCPUs (AMD EPYC).", "Our DFT code, r²SCAN DFPT permittivity and Born charges with their ground state (26 atoms, 12 k-points): 11 min on 16 vCPUs (AMD EPYC).", "Our DFT code, r²SCAN DFPT Γ-point phonons with their ground state (26 atoms, 12 k-points): 43 min on 16 vCPUs (AMD EPYC).", "pydefect, finite-size charge corrections, 20 runs: 2 to 4 s each on 4 vCPUs, summing to 52 s.", "Its runs, timed or not, include those on the perfect crystal, and the semilocal search for the defect's structures."]}}